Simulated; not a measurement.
{"formula": "CrH2P3O10·2H2O", "space_group": "P2/c", "property": "dielectric response", "method": {"name": "r²SCAN+U+rVV10 (U = 1 eV on Cr) finite displacements for the vibrations and the Born charges, by forces and Berry phases, and HSE06 perturbation theory for the electronic permittivity, at 0 K, in its magnetic order", "program": "dft", "known_error": "In our tests of this method on magnetic insulators in which HSE06 gave a value, most of them with a U, the electronic permittivity was typically 5% from the measured one (12 crystals, whose mean errors reached 10%), and the static one typically 7% (15, many measured at room temperature, whose mean errors reached 21%), but no tested crystal was molecular or hydrogen-bonded or was made of layers or chains."}, "notes": ["Perturbation theory here doesn't take r²SCAN with spin, so the electronic permittivity is HSE06's, on the same structure.", "Any group that turns in the real crystal, and would add to the static permittivity, is held here in one orientation.", "The indices and the reflectance, at normal incidence, hold well below the gap and above the vibrations, and the polarisability is by Clausius and Mossotti's relation. A single permittivity is a mean over directions, and the single index and the reflectance follow from the mean electronic permittivity. The principal indices are listed lowest first, and the birefringence is their spread.", "Tensors have x along a and y in the plane of a and b, and a Born tensor is that of the atom at its site's listed position, with a row for each direction of the field. An element's sites are numbered in the structure's order.", "The listed frequencies are harmonic, at Γ and transverse, with each degenerate set given once. Stability away from Γ wasn't calculated.", "The remaining notes are on the crystal's structure and ground state.", "In our tests on oxides, the gap in r²SCAN with a U missed measured ones by 0.5 eV on average, and was about as often too wide as too narrow.", "r²SCAN+U+rVV10 can choose the wrong magnetic order, or give one to a crystal that really has none."], "caution": "Some of these results are doubtful; see the notes after them.", "structure": {"cell": {"a": 7.821, "b": 4.896, "c": 11.789, "beta": 96.15}, "sites": [["Cr", "2a", 0, 0, 0], ["H", "4g", 0.2991, 0.0933, 0.3733], ["H", "4g", 0.4768, 0.0428, 0.8612], ["H", "4g", 0.5037, 0.3791, 0.3645], ["P", "2e", 0, 0.7533, 0.25], ["P", "4g", 0.2276, 0.4914, 0.0967], ["O", "4g", 0.0768, 0.0868, 0.8512], ["O", "4g", 0.1467, 0.3235, 0.5041], ["O", "4g", 0.145, 0.4426, 0.7142], ["O", "4g", 0.2026, 0.1908, 0.0751], ["O", "4g", 0.4104, 0.1229, 0.3464], ["O", "4g", 0.4209, 0.4446, 0.6243]], "relaxed_in": "r²SCAN+U+rVV10 (U = 1 eV on Cr)", "starting_structure": "a calculated one from the Materials Cloud three-dimensional crystals database, as copied in the data set Massive Atomic Diversity"}, "values": {"static_permittivity": 5.62, "electronic_permittivity": 2.49, "ionic_permittivity": 3.13, "refractive_index": 1.58, "principal_refractive_indices": [1.554, 1.572, 1.609], "birefringence": 0.055, "reflectance_below_the_gap": 0.05, "electronic_polarisability_Å3_per_formula_unit": 17.8, "static_permittivity_tensor": [[5.18, 0, -0.14], [0, 4.96, 0], [-0.14, 0, 6.7]], "electronic_permittivity_tensor": [[2.43, 0, 0.03], [0, 2.59, 0], [0.03, 0, 2.45]], "born_charges_e": [{"site": "Cr", "mean": 3.26, "tensor": [[2.59, -0.06, 0.15], [0.4, 3.73, -0.03], [0.23, -0.51, 3.45]]}, {"site": "H1", "mean": 0.54, "tensor": [[0.83, 0.06, -0.05], [0.14, 0.35, 0.03], [0, 0.08, 0.45]]}, {"site": "H2", "mean": 0.49, "tensor": [[0.48, 0.21, 0.03], [0.16, 0.59, 0], [0.03, 0, 0.39]]}, {"site": "H3", "mean": 0.94, "tensor": [[1.08, 1.07, 0.17], [0.68, 1.34, 0.13], [0.15, 0.2, 0.4]]}, {"site": "P1", "mean": 3.78, "tensor": [[3.05, 0, -0.33], [0, 3.53, 0], [-0.49, 0, 4.77]]}, {"site": "P2", "mean": 3.73, "tensor": [[3.68, 0.14, 0.09], [-0.65, 4.01, -0.08], [0, 0.29, 3.51]]}, {"site": "O1", "mean": -1.67, "tensor": [[-1.06, 0.15, 0.1], [0.13, -1.28, 0.71], [0.04, 0.74, -2.68]]}, {"site": "O2", "mean": -1.62, "tensor": [[-1.28, -0.52, -0.27], [-0.76, -2.17, -0.62], [-0.36, -0.57, -1.4]]}, {"site": "O3", "mean": -1.74, "tensor": [[-1.7, -0.67, 0.77], [-0.8, -1.42, 0.51], [1.0, 0.6, -2.08]]}, {"site": "O4", "mean": -1.64, "tensor": [[-1.37, -0.57, -0.33], [-0.56, -2.42, -0.44], [-0.36, -0.54, -1.13]]}, {"site": "O5", "mean": -1.0, "tensor": [[-1.2, -0.37, -0.05], [-0.25, -1.09, -0.07], [-0.08, -0.13, -0.71]]}, {"site": "O6", "mean": -1.56, "tensor": [[-2.28, -0.27, -0.37], [-0.37, -1.54, -0.07], [-0.3, -0.01, -0.84]]}], "infrared_active_frequencies_cm-1": [53, 73, 80, 90, 104, 112, 145, 161, 173, 195, 212, 219, 226, 230, 254, 288, 295, 295, 303, 319, 323, 335, 343, 358, 362, 380, 391, 399, 405, 460, 463, 474, 500, 502, 525, 537, 555, 570, 596, 601, 622, 624, 714, 758, 911, 948, 990, 991, 1032, 1040, 1104, 1105, 1139, 1145, 1160, 1187, 1421, 1421, 1619, 1627, 2305, 2310, 3660, 3664, 3732, 3735], "permittivity_that_each_adds": [0.03, 0.01, 0.02, 0.15, 0.07, 0.15, 0.0, 0.01, 0.0, 0.01, 0.02, 0.0, 0.09, 0.0, 0.06, 0.28, 0.04, 0.05, 0.14, 0.04, 0.01, 0.01, 0.2, 0.16, 0.0, 0.04, 0.01, 0.24, 0.0, 0.0, 0.01, 0.17, 0.04, 0.01, 0.04, 0.04, 0.03, 0.04, 0.16, 0.0, 0.01, 0.01, 0.0, 0.01, 0.01, 0.14, 0.0, 0.01, 0.01, 0.06, 0.12, 0.01, 0.06, 0.01, 0.06, 0.06, 0.0, 0.01, 0.0, 0.0, 0.07, 0.06, 0.0, 0.0, 0.01, 0.0], "other_optical_frequencies_cm-1": [48, 59, 80, 91, 103, 130, 141, 143, 182, 190, 197, 210, 218, 249, 249, 280, 283, 298, 313, 333, 335, 350, 359, 376, 395, 396, 399, 465, 469, 491, 509, 540, 543, 560, 563, 578, 582, 605, 621, 701, 765, 917, 987, 1005, 1013, 1037, 1037, 1113, 1131, 1163, 1163, 1175, 1273, 1423, 1425, 1616, 1622, 2297, 2301, 3662, 3665, 3732, 3735], "highest_polar_longitudinal_frequency_cm-1": 3754}, "ground_state": {"method": "r²SCAN+U+rVV10", "program": "dft", "energy_above_hull_meV_per_atom": 9, "magnetic_order": "ferromagnetic", "kind_of_order_is_decided_in_this_method": false}, "notes_on_the_results": {"notes": ["Light that passes straight through the layers has indices of 1.564 and 1.609, which differ by 0.045.", "For a field straight across the layers the static permittivity is 5.17. Of the 3.13 that the ions add to the mean permittivity, 0.28 comes from the vibration at 288 cm⁻¹ (kinetic energy 38% H, 34% O and 21% Cr). The lowest vibration that adds 0.1 or more is at 90 cm⁻¹ (82% O and 12% H), and adds 0.15. The polar vibrations' mean frequency, weighted by what each adds and taken over inverse squares, is 238 cm⁻¹. That leaves out those under 90 cm⁻¹, which together add only 0.06.", "The lowest optical vibration's kinetic energy is 95% O, and the highest one's 92% H.", "A proton lies in a short hydrogen bond, which harmonic vibrations describe poorly.", "The structure's symmetry forbids piezoelectricity.", "For comparison, the crystal was relaxed again and calculated wholly in PBEsol, with a U of 2.8 eV on Cr, without dispersion forces. Its volume there is 2.0% larger. Its gap on the k-mesh is then 3.16 eV. That gives a mean electronic permittivity of 2.72 and a static one of 6.24, with the lowest vibration at 52 cm⁻¹. That relaxation, and any run in PBEsol with phonons or Berry phases, count in this record's times, but not in its values.", "The remaining notes are on the crystal's structure and ground state.", "The magnetic order is undecided, since the lowest states are too close to rank with confidence.", "The gap depends on the order: in r²SCAN+U+rVV10 and on the same k-points, another state, with opposed spins and no net moment, has a gap that is 0.06 eV wider."]}, "run_times": {"this_property": ["r²SCAN+U+rVV10 finite-difference Γ-point phonons with their ground state (44 atoms, 24 k-points, spin-polarised): 27 min on 16 vCPUs (Intel Xeon).", "r²SCAN+U+rVV10 single point with Berry-phase polarisation, 67 runs (44 atoms, 30 k-points, spin-polarised): 8 to 81 s each on 16 vCPUs, summing to 30 min.", "HSE06 single point (44 atoms, 9 k-points, spin-polarised): 26 s on 16 vCPUs (AMD EPYC).", "HSE06 DFPT permittivity and Born charges with their ground state (44 atoms, 9 k-points, further k-points of its own for the field's response, spin-polarised): 5.7 min on 32 vCPUs (Intel Xeon).", "PBEsol+U single point (44 atoms, 24 k-points, spin-polarised): 15 s on 16 vCPUs (Intel Xeon).", "PBEsol+U relaxation, 2 runs (44 atoms, spin-polarised): 19 s (96 k-points, 2 steps) and 75 s (24 k-points, 13 steps) on 16 vCPUs.", "PBEsol+U single point with band energies, 3 runs (44 atoms, 96 k-points, spin-polarised): from 25 s (bands at 43 k-points) to 39 s (bands at 76 k-points) on 16 vCPUs, summing to 1.7 min.", "PBEsol+U DFPT Γ-point phonons, permittivity and Born charges with their ground state (44 atoms, 24 k-points, further k-points of its own for the field's response, spin-polarised): 3.6 min on 16 vCPUs (Intel Xeon).", "Together these used 20 vCPU-hours."]}}